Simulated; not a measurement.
{"formula": "PrZn2", "space_group": "Imma", "property": "orbital make-up of the electronic states", "method": {"name": "r²SCAN, with Löwdin's projections of the states", "program": "our DFT code", "known_error": "In our tests on 61 crystals, our DFT code and VASP agreed within 0.05 eV on a centre and 1 point on a share nine times in ten, but another choice of orbitals often changes a share by 10 to 60% of itself, and typically moves a centre by 0.1 eV, or by 0.3 for an early metal's d and 0.7 for a metal's p."}, "notes": ["Our DFT code projects the states on free atoms' orbitals, made orthogonal by Löwdin's method, and our own script averages over energy, so counts and shares are approximate.", "A shell's centre is the mean energy of the middle 80% of its filled states, over all its element's atoms, and its marks are the means around their 10% and 90% points. Its count includes its share of the bonds, so a formally empty shell has one too.", "In our tests against measurement (in arXiv:1505.05245 and arXiv:2007.11150), r²SCAN put the d states of Zn and Cd 1.6 to 3.2 eV too high.", "Energies are from the Fermi level, and states are counted down to −17 eV. A shell may have gaps between its marks, so its centre is a mean and needn't be a level. Weight in a distant band can pull a mark far out, and the centre too.", "Densities of states are of both spins, and are converged to about 5%, except beside narrow peaks and in dips. Those at the Fermi level are averaged over about 0.1 eV, so beside a steep edge they take in its tail.", "The rest of the states lies in shells that aren't named, such as most elements' outer s, or in no orbital, as between the atoms. Most metals' empty p shells aren't projected on, so their neighbours' counts and shares take in part of that weight.", "The d shell of Pr is wide enough to take in part of the neighbours' states, so its weight in the filled states and at the Fermi level can be too high.", "The remaining notes are on the crystal's structure and ground state.", "Pr is calculated as trivalent, with its 4f electrons held in the core, so their moment and levels are left out. Its PAW file is pslibrary's, regenerated with an added f projector that was set by agreement with VASP."], "caution": "The crystal's structure or ground state is in some doubt; see the notes after the results.", "values": {"filled_shells": {"Pr 5d": {"electrons_per_atom": 2.9, "centre_eV": -1.72, "lower_mark_eV": -5.3, "upper_mark_eV": -0.2}, "Zn 3d": {"electrons_per_atom": 9.9, "centre_eV": -7.2, "lower_mark_eV": -7.5, "upper_mark_eV": -6.8}}, "states_at_the_fermi_level_per_eV_per_atom": 0.82, "mean_states_per_eV_per_atom_in_ranges_from_the_fermi_level": {"−1.5 to 0 eV": 0.65, "−0.3 to 0 eV": 0.89, "0 to 0.3 eV": 0.67, "0 to 1.5 eV": 0.56}, "shares_at_the_fermi_level_percent": {"Pr 5d": 60, "Zn 3d": 1, "the rest": 39}, "states_at_the_fermi_level_per_eV_per_atom_of_its_element": {"Pr 5d": 1.48, "Zn 3d": 0.014}}, "structure": {"cell": {"a": 4.597, "b": 7.521, "c": 7.465}, "sites": [["Pr", "4e", 0, 0.25, 0.0399], ["Zn", "8h", 0, 0.058, 0.6646]], "relaxed_in": "r²SCAN", "starting_structure": "a calculated one from the Materials Project"}, "ground_state": {"method": "r²SCAN", "program": "our DFT code", "energy_above_hull_meV_per_atom": 0, "magnetic_order_without_4f_moments": "none"}, "notes_on_the_results": {"notes": ["Within 1.5 eV of the Fermi level the density of states, per eV and atom and averaged over about 0.1 eV, is highest (0.92) at −0.20 eV. It stays above half of that from −1.33 to +0.28 eV. Within 1.5 eV of the Fermi level it is lowest (0.29) at the lower end of that range.", "The remaining notes are on the crystal's structure and ground state.", "Only estimates put some other structures of this formula higher, so one may still be lower. They rest partly on a stored DFT result in VASP's r²SCAN, shifted by a fit to the scale of our DFT code's r²SCAN, and partly on a structure that a learned potential relaxed, and DFT didn't."]}, "run_times": {"this_property": ["Our DFT code, r²SCAN single point with density of states (6 atoms, 9×9×9 k-mesh, 17×17×17 k-mesh for the density of states): 21 s on 16 vCPUs (AMD EPYC)."]}}